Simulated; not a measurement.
{"formula": "SrLa6Te8", "space_group": "Fm-3m", "property": "band gap", "method": {"name": "HSE06, without phonons or spin–orbit coupling, but for the values that name the coupling", "program": "dft", "known_error": "In our tests HSE06 closed several narrow gaps, of up to 0.3 eV, and an optical one of 0.75 eV. A zero can also be false where the real crystal has a lower symmetry."}, "notes": ["The calculation keeps the crystal's symmetry, so it could miss a gap that needs orbitals or charges to order, or atoms to pair."], "structure": {"cell": {"a": 12.909}, "sites": [["Sr", "4a", 0, 0, 0], ["La", "24d", 0, 0.25, 0.25], ["Te", "8c", 0.25, 0.25, 0.25], ["Te", "24e", 0.256, 0, 0]], "relaxed_in": "r²SCAN+rVV10", "starting_structure": "a calculated one from the Alexandria database"}, "values": {"band_gap_eV": 0.0, "band_gap_with_spin_orbit_eV": 0.0}, "ground_state": {"method": "r²SCAN+rVV10", "program": "dft", "energy_above_hull_meV_per_atom": 16, "band_gap_eV": 0.0, "band_gap_with_spin_orbit_eV": 0.0, "magnetic_order": "none"}, "notes_on_the_results": {"notes": ["When HSE06 is made self-consistent with spin–orbit coupling, there is still no gap."]}, "run_times": {"this_property": ["HSE06 single point with band energies (15 atoms, 3×3×3 k-mesh, bands at 6 k-points): 38 s on 16 vCPUs (AMD EPYC).", "r²SCAN+SOC single point with band energies (15 atoms, 4×4×4 k-mesh, with a search for the band edges over many further k-points): 29 s on 16 vCPUs (AMD EPYC).", "HSE06+SOC single point with band energies (15 atoms, 3×3×3 k-mesh, bands at 2 k-points): 7.8 min on 8 vCPUs (AMD EPYC).", "r²SCAN single point, 2 runs (15 atoms): 9 s (16 k-points) and 25 s (6×6×6 k-mesh) on 4 vCPUs (AMD EPYC).", "r²SCAN single point with band energies (15 atoms, 5×5×5 k-mesh, bands at 32 k-points): 16 s on 16 vCPUs (AMD EPYC).", "Together these used 87 vCPU-minutes."]}}